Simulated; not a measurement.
{"formula": "LaRh3GaB", "space_group": "Cmcm", "property": "optical response and colour of a metal", "method": {"name": "r²SCAN", "program": "dft", "known_error": "In our tests on 21 metals, its reflectance near 633 nm missed the measured one by 4 percentage points in the median, but by 19 to 28 in copper, TiN and AuAl₂, and in an earlier test by 38 in VN."}, "notes": ["The spectrum is that of independent particles, without local fields or spin–orbit coupling. The free electrons' damping isn't calculated, but taken as 0.1 eV. The transitions between bands are smeared by 0.1 eV, and their lifetimes, which would smooth peaks and dips, are left out.", "A reflectance is a flat surface's at normal incidence, and the colour is that of its mirror reflection in daylight. They and ε are means over polarisations. The film is free-standing and has that mean ε, and the sunlight is AM1.5G. The sphere is far smaller than the wavelength, and a value for a range is a mean over photon energy.", "r²SCAN misplaces the f levels of La, so the transitions from or to them are unreliable.", "The lowest plasmon is taken as the first energy at which ε₁ rises through zero with an ε₂ under 2, or under 5 if that zero is sharp. The strongest peak of energy loss can lie far higher. Over 8 eV ε₁ often grazes zero, so the plasmon can be many eV wide, and another zero could have counted. Its energy hasn't been tested against measurement."], "values": {"unscreened_plasma_energy_of_free_electrons_eV": 1.72, "least_unscreened_plasma_energy_over_polarisations_eV": 1.52, "polarisation_of_plasmon_and_onset": "along c", "lowest_plasmon_eV": 13.44, "interband_onset_eV": null, "reflectance_percent": {"450 nm": 51, "550 nm": 49, "633 nm": 51, "650 nm": 52}, "permittivity_at_633_nm": {"ε1": 1.6, "ε2": 20}, "interband_ε2": {"0.5 eV": 68, "0.75 eV": 50, "1 eV": 29, "1.25 eV": 25, "1.5 eV": 26, "2 eV": 19, "3 eV": 13, "5 eV": 6.7}, "colour_CIELAB": {"L*": 76, "a*": 0, "b*": -1, "C*": 1}, "sunlight_absorbed_by_an_opaque_piece_percent": 46, "daylight_through_a_10_nm_film_percent": 24, "width_of_hyperbolic_range_eV": 0.0, "absorption_of_a_small_sphere_in_water_um2_per_um3": {"400 to 700 nm": 15, "700 to 1350 nm": 5.1}, "mean_interband_ε2_from_800_to_2500_nm": 38}, "structure": {"cell": {"a": 5.788, "b": 12.218, "c": 5.79}, "sites": [["La", "4c", 0, 0.2486, 0.25], ["Rh", "4c", 0, 0.6865, 0.25], ["Rh", "8e", 0.2548, 0, 0], ["Ga", "4c", 0, 0.8842, 0.25], ["B", "4c", 0, 0.5169, 0.25]], "relaxed_in": "r²SCAN", "starting_structure": "a calculated one from the Alexandria database"}, "ground_state": {"method": "r²SCAN", "program": "dft", "energy_above_hull_meV_per_atom": 72, "magnetic_order": "none"}, "notes_on_the_results": {"notes": ["The free electrons' plasma energy is 1.72 eV (1.6 along a, 1.5 along b and 2.0 along c). The plasmon is given for light polarised along c, where the crystal conducts best. That polarisation's ε₁ first rises through zero at 0.17 eV, but with an ε₂ of 132 that is too damped to count as a plasmon. The lowest zero that is sharp, or has little loss, is the plasmon at 13.44 eV.", "For light polarised along c, the ε₂ of the transitions between bands is already over 1 at 0.3 eV, the lowest energy that is looked at, so no onset is given. A clear window, in which it stays under 1 just above the plasmon, is looked for only where the plasmon lies under 5 eV.", "At 633 nm, by axis, ε is 0.47 + 27i along a, 3.6 + 15i along b and 0.88 + 17i along c. Depending on the polarisation, it reflects 58% along a, 45% along b and 50% along c, a contrast of 13 points.", "The absorption of a small sphere of it in water has no strong, clear peak between 0.5 and 5 eV, but rises to 69 μm² per μm³ by 5 eV. The sphere's plasmon needs ε₁ near −3.5 and a small ε₂.", "From 0.63 eV to 1.35 eV, ε₁ is negative for one polarisation and positive for another, and that is the widest of several such stretches. But to count as hyperbolic it has to be larger in size than ε₂ in both, and no such range is 0.05 eV wide. Within that stretch it comes nearest at 0.87 eV, where ε is 10 + 31i along a, −12 + 37i along b and −1.3 + 39i along c."]}, "run_times": {"this_property": ["r²SCAN single point with independent-particle optics (12 atoms, 288 k-points, 194 bands, k·p interpolation between the k-points): 4.0 min on 4 vCPUs (Intel Xeon)."]}}